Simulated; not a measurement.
{"formula": "Cu2FeGeSe4", "space_group": "I-42m", "property": "surface energy and band edges", "of": {"face": "(1 0 1)", "termination": "half a plane of Ge, with Se at 0.60 Å beneath it as cut"}, "method": {"name": "r²SCAN on a slab, with HSE06 for the band edges that are marked so", "program": "dft", "known_error": "Magnets with a gap are untested, and on ten faces of other crystals ionisation energies were on average 0.8 eV too low in r²SCAN and 0.4 eV off in HSE06, and up to 1.7 and 1.1 too low."}, "notes": ["The slab was started in the crystal's magnetic order, and no other was tried at the face.", "The band edges are the crystal's own, and leave out the face's states in the gap.", "The moments are sizes, for each element's outermost atoms, however deep those lie. Each is within a sphere whose radius is about 0.4 of its atom's shortest bond, so a change in that bond at the face changes the value by that alone.", "The cut leaves half of one plane on each side, and a face that ends in a whole plane can have very different values.", "The cut breaks 5.8 Cu–Se (2.40 Å) and 5.8 Ge–Se (2.42 Å) bonds per nm², for the two new faces together.", "The slab's atoms weren't shaken in DFT, so any distortion that orders the orbitals at the face may have been missed. In our tests with a U on six faces whose ions have a choice of orbitals, shaking lowered two surface energies, by 12 and 23%.", "The slab is bare and stoichiometric. A learned potential (PET-OMat) chose its cut and starting positions, from which r²SCAN relaxed it, with its middle held. A reconstruction may have been missed.", "The remaining notes are on the crystal's structure and ground state.", "r²SCAN can choose the wrong magnetic order, or give one to a crystal that really has none."], "caution": "Some of these results are doubtful; see the notes after them.", "values": {"surface_energy_J_per_m2": 0.63, "ionisation_energy_eV": 5.42, "electron_affinity_eV": 4.88, "ionisation_energy_hse06_eV": 5.87, "electron_affinity_hse06_eV": 4.61, "gap_at_face_eV": 0.31, "empty_surface_states_below_conduction_bottom_eV": 0.23, "tensile_surface_stress_averaged_over_directions_N_per_m": 0.6, "outer_atoms_move_out_from_slab_middle_A": {"Ge": -0.86}, "moment_within_spheres_of_topmost_atoms_μB": {"Fe": 3.33}, "their_moment_within_spheres_in_the_crystal_μB": {"Fe": 3.28}}, "structure": {"cell": {"a": 5.611, "c": 11.005}, "sites": [["Cu", "4d", 0, 0.5, 0.25], ["Fe", "2a", 0, 0, 0], ["Ge", "2b", 0, 0, 0.5], ["Se", "8i", 0.2519, 0.2519, 0.128]], "relaxed_in": "r²SCAN", "starting_structure": "a calculated one from the Materials Project", "slab": {"atoms": 96, "thickness_A": 30.0, "surface_cell": {"a": 5.61, "b": 12.35, "gamma": 90.0}}}, "ground_state": {"method": "r²SCAN", "program": "dft", "energy_above_hull_meV_per_atom": 13, "magnetic_order": "antiferromagnetic"}, "notes_on_the_results": {"notes": ["Those differ slightly, which adds to the error of any difference between the runs, and can by itself fail a check.", "Relaxing moves Ge atoms by up to 1.2 Å, so the values are of a face that has rearranged, and may no longer end as it was cut.", "Another cut of this face, which the learned potential puts about as low or lower, wasn't calculated to the end or failed a check.", "The remaining notes are on the crystal's structure and ground state.", "Without a U, the gap in r²SCAN of a compound with moments on an open d shell can be several times too narrow."]}, "run_times": {"this_property": ["The learned potential PET-OMat, first guess at the structure, which DFT may not use (16 atoms): 15 s on 4 vCPUs (Intel Xeon).", "The learned potential PET-OMat, screening and relaxations of candidate slabs, 5 runs: from 49 s (at most 96 atoms, 1 face) to 6.3 min (at most 96 atoms, 12 faces) on 16 vCPUs, summing to 12 min.", "r²SCAN relaxation in a fixed cell, 10 runs (spin-polarised, cell with vacuum): from 42 s (32 atoms, 8 k-points, 4 steps) to 13 min (80 atoms, 18 k-points, 5 steps) on 16 vCPUs (AMD EPYC), summing to 58 min.", "r²SCAN single point, 23 runs (spin-polarised): from 33 s (32 atoms, 6 k-points, cell with vacuum) to 12 min (48 atoms, 80 k-points, cell with vacuum) on 16 vCPUs (AMD EPYC), summing to 91 min.", "r²SCAN single point, 3 runs (spin-polarised, cell with vacuum): from 11 min (80 atoms, 40 k-points) to 16 min (96 atoms, 36 k-points) on 32 vCPUs, summing to 41 min.", "r²SCAN single point with band energies, 3 runs (spin-polarised): from 16 s (16 atoms, 64 k-points, bands at 1 k-point) to 21 min (96 atoms, 15 k-points, bands at 22 k-points, cell with vacuum) on 16 vCPUs (AMD EPYC), summing to 25 min.", "r²SCAN single point with band energies (16 atoms, 25 k-points, bands at 1 k-point, spin-polarised): 24 s on 4 vCPUs (AMD EPYC).", "r²SCAN single point with band energies (80 atoms, 40 k-points, bands at 17 k-points, spin-polarised, cell with vacuum): 14 min on 32 vCPUs (AMD EPYC).", "HSE06 single point with band energies (16 atoms, 25 k-points, bands at 7 k-points, spin-polarised): 3.1 min on 16 vCPUs (AMD EPYC).", "HSE06 single point (32 atoms, 6 k-points, spin-polarised, cell with vacuum): 92 min on 16 vCPUs (AMD EPYC).", "HSE06 single point (48 atoms, 6 k-points, spin-polarised, cell with vacuum): 11 h on 32 vCPUs (AMD EPYC).", "HSE06 single point, with its SCF unconverged (48 atoms, 6 k-points, spin-polarised, cell with vacuum): 11 min on 32 vCPUs (AMD EPYC).", "HSE06 single point (32 atoms, 12 k-points, spin-polarised, cell with vacuum): 6.8 min on 16 vCPUs (AMD EPYC).", "HSE06 single point (64 atoms, 6 k-points, spin-polarised, cell with vacuum): 10 min on 32 vCPUs (Intel Xeon).", "Together these used 469 vCPU-hours.", "These runs were for 5 cuts of its faces together."]}}